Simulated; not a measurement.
{"material": "SrPd2Sb2", "space_group": "I4/mmm (139)", "method": "Plane-wave PAW DFT in our DFT code, on a perfect, fully ordered crystal, which may really be disordered, or stable only at another pressure or temperature. The main method, r²SCAN, relaxed it at 0 K within its space group, and searched its primitive cell for a lower electronic or magnetic state. Its Fermi surface is in r²SCAN, PBEsol, LAK (the meta-GGA of Lebeda, Aschebrock and Kümmel), HSE06 and r²SCAN with spin–orbit coupling, all from that structure and any moments, with no further search. Spin–orbit coupling is left out unless it's named. The interpolated bands were cut into sheets at a row of energies, for a thermal mean at 295 K, and Chambers's formula was summed over the electrons' semiclassical orbits on them, without magnetic breakdown. Except in any section on phonons, the scattering isn't calculated. Every state is assumed to have either the same mean free path λ or the same relaxation time, whose size then cancels from the weak-field Hall coefficient.", "definitions": "The Hall tensor R is that of E = (R B) × J, and is negative for electrons. Its mean is a third of its trace. The Hall density is 1/|eR|, from that mean, and counts the carriers only for a single round pocket. ρλ is the resistivity times an equal path, and its mean is that of the mean conductivity. The Hall mobility is the size of the mean R over the mean resistivity, so in an anisotropic metal it mixes directions. It's left out where the anisotropy is extreme, or puts it above the mobility for every choice of axes. The ballistic conductance is per area of the named plane. x lies along a, y in the plane of a and b, and z at right angles to both.", "tests": "Our tests, as shares of a Hall tensor's largest component (or of 0.5e-10 m³/C, if that is more), for assumed scattering: in the main method, finer meshes and sheets moved about 4,000 metals' tensors at 0 K by a median 0.3%, about one in 100 by over 10%, and the worst by 56%. Our own sum over the triangles stands in for the orbits where the usual sheets failed, where ρλ differs over tenfold between directions, or where the tensors at 0 and 295 K lie very far apart. In PBEsol, VASP with BoltzTraP2 repeated 131 cells of up to 8 atoms within a median 2.5% for equal paths and 5% for equal times, though a tenth were over about 20% off, and the worst 73%. The finer settings moved the mean transverse magnetoresistance at 100 T nm by a median 0.3% of itself and up to 20%, where it's over 0.001%. HSE06's k-mesh is twice as coarse as the others', and neither it nor the phonons' meshes were tested.", "lab_check": "Our Hall coefficients missed their lab check, which was fixed beforehand for equal paths. In 15 nonmagnetic compounds at room temperature, two of them silicides and none an aluminide, the main method's differed from the measured ones by a median 59%, with one sign wrong, and 5 of 14 elements' signs were wrong too. For equal times the compounds' differed by 57%, with no sign wrong. With the phonons' own scattering they differed by 39%, with no sign wrong, in the 14 that gave a value. Most of the measurements are of films or were read off figures, and three doubtful ones were left out. Other studies of three of our worst misses, which we looked for only afterwards, differ from those used by up to tenfold and lie nearer to ours, so these figures may overstate our errors up to twofold.", "series": ["Crystals in I4/mmm with 2 Pd, 1 Sr and 2 X in the primitive cell: Hall coefficients"], "doubts": ["Some of these results are doubtful; see the notes after them."], "with_the_phonons'_scattering": "Its phonons weren't calculated, so its stability is unchecked too.", "Hall_coefficient_at_295_K_for_assumed_scattering_1e-10_m3_C": {"r²SCAN": {"equal_mean_free_paths": {"field along a": 1.25, "field along c": -0.951, "mean": 0.513}, "equal_relaxation_times": {"field along a": 1.8, "field along c": -0.834, "mean": 0.923}}, "PBEsol": {"equal_mean_free_paths": {"field along a": 1.54, "field along c": -1.0, "mean": 0.693}, "equal_relaxation_times": {"field along a": 2.1, "field along c": -0.799, "mean": 1.13}}, "LAK": {"equal_mean_free_paths": {"field along a": 1.01, "field along c": -0.751, "mean": 0.42}, "equal_relaxation_times": {"field along a": 1.18, "field along c": -0.732, "mean": 0.545}}, "HSE06": {"equal_mean_free_paths": {"field along a": 1.01, "field along c": -0.825, "mean": 0.4}, "equal_relaxation_times": {"field along a": 1.29, "field along c": -0.771, "mean": 0.606}}, "r²SCAN with spin–orbit coupling": {"equal_mean_free_paths": {"field along a": 1.22, "field along c": -0.986, "mean": 0.487}, "equal_relaxation_times": {"field along a": 1.68, "field along c": -0.932, "mean": 0.807}}}, "its_mean_for_equal_paths": {"sign": "All 5 methods with a value have it positive, though they share that assumption.", "range_across_methods_1e-10_m3_C": 0.293, "as_percent_of_their_mean_size": 58.0}, "from_that_mean": {"r²SCAN": {"sign": "as of holes", "Hall_density_1e22_per_cm3": 12.2, "Hall_density_per_atom": 2.89, "Hall_mobility_for_each_nm_of_path_cm2_V_s": 0.332}, "PBEsol": {"sign": "as of holes", "Hall_density_1e22_per_cm3": 9.01, "Hall_density_per_atom": 2.14, "Hall_mobility_for_each_nm_of_path_cm2_V_s": 0.448}, "LAK": {"sign": "as of holes", "Hall_density_1e22_per_cm3": 14.9, "Hall_density_per_atom": 3.53, "Hall_mobility_for_each_nm_of_path_cm2_V_s": 0.272}, "HSE06": {"sign": "as of holes", "Hall_density_1e22_per_cm3": 15.6, "Hall_density_per_atom": 3.71, "Hall_mobility_for_each_nm_of_path_cm2_V_s": 0.259}, "r²SCAN with spin–orbit coupling": {"sign": "as of holes", "Hall_density_1e22_per_cm3": 12.8, "Hall_density_per_atom": 3.05, "Hall_mobility_for_each_nm_of_path_cm2_V_s": 0.311}}, "by_band_in_r²SCAN_for_equal_paths": {"about": "The bands near the Fermi level, upwards in energy, but for those with next to no part. Two that a screw axis sticks together on a face of the zone count as one.", "bands": [{"percent_of_the_conductivity": 10.1, "part_of_the_mean_Hall_coefficient_1e-10_m3_C": 0.844}, {"percent_of_the_conductivity": 50.3, "part_of_the_mean_Hall_coefficient_1e-10_m3_C": 1.15}, {"percent_of_the_conductivity": 39.6, "part_of_the_mean_Hall_coefficient_1e-10_m3_C": -1.48}]}, "magnetoresistance": {"about": "The rise of the resistivity in a field, in % and to no finer than 0.001, for equal paths. It depends only on the field times the path. A mean is over fields and currents along x, y and z. These values have no lab check. In r²SCAN and HSE06 the program warned that the magnetoresistance hadn't converged for some directions of the field.", "transverse_mean": {"r²SCAN": {"100 T nm": 0.78, "1000 T nm": 23.0}, "PBEsol": {"100 T nm": 0.84, "1000 T nm": 24.0}, "LAK": {"100 T nm": 0.71, "1000 T nm": 23.0}, "HSE06": {"100 T nm": 0.74, "1000 T nm": 23.0}, "r²SCAN with spin–orbit coupling": {"100 T nm": 0.66, "1000 T nm": 23.0}}, "longitudinal_mean": {"r²SCAN": {"100 T nm": 0.22, "1000 T nm": 8.1}, "PBEsol": {"100 T nm": 0.23, "1000 T nm": 7.9}, "LAK": {"100 T nm": 0.22, "1000 T nm": 8.5}, "HSE06": {"100 T nm": 0.22, "1000 T nm": 8.3}, "r²SCAN with spin–orbit coupling": {"100 T nm": 0.2, "1000 T nm": 8.0}}, "in_r²SCAN_at_100_T_nm": {"field along x": {"current along x": 0.23, "current along y": 0.48, "current along z": 1.6}, "field along y": {"current along x": 0.48, "current along y": 0.23, "current along z": 1.6}, "field along z": {"current along x": 0.26, "current along y": 0.26, "current along z": 0.2}}}, "Fermi_surface": {"r²SCAN": {"rho_lambda_1e-16_ohm_m2": {"along a": 18.4, "along c": 11.7, "mean": 15.5}, "mean_speed_1e5_m_s": 8.36, "ballistic_conductance_1e15_S_m2": {"(001)": 0.57, "(100)": 0.438, "(110)": 0.43, "(101)": 0.463, "(111)": 0.445}}, "PBEsol": {"rho_lambda_1e-16_ohm_m2": {"along a": 18.7, "along c": 11.5, "mean": 15.5}, "mean_speed_1e5_m_s": 8.03, "ballistic_conductance_1e15_S_m2": {"(001)": 0.578, "(100)": 0.433, "(110)": 0.427, "(101)": 0.46, "(111)": 0.444}}, "LAK": {"rho_lambda_1e-16_ohm_m2": {"along a": 18.2, "along c": 11.8, "mean": 15.5}, "mean_speed_1e5_m_s": 8.41, "ballistic_conductance_1e15_S_m2": {"(001)": 0.565, "(100)": 0.441, "(110)": 0.433, "(101)": 0.465, "(111)": 0.447}}, "HSE06": {"rho_lambda_1e-16_ohm_m2": {"along a": 18.3, "along c": 11.8, "mean": 15.4}, "mean_speed_1e5_m_s": 9.55, "ballistic_conductance_1e15_S_m2": {"(001)": 0.568, "(100)": 0.442, "(110)": 0.432, "(101)": 0.465, "(111)": 0.446}}, "r²SCAN with spin–orbit coupling": {"rho_lambda_1e-16_ohm_m2": {"along a": 18.4, "along c": 12.1, "mean": 15.7}, "mean_speed_1e5_m_s": 8.17, "ballistic_conductance_1e15_S_m2": {"(001)": 0.555, "(100)": 0.437, "(110)": 0.429, "(101)": 0.459, "(111)": 0.443}}}, "at_0_K": {"Hall_coefficient_1e-10_m3_C": {"r²SCAN": {"equal_mean_free_paths": {"field along a": 1.2, "field along c": -1.06, "mean": 0.449}, "equal_relaxation_times": {"field along a": 1.8, "field along c": -0.861, "mean": 0.912}}}, "largest_change_of_a_component_with_finer_meshes_and_sheets_in_r²SCAN": {"equal_mean_free_paths": {"1e-10_m3_C": 0.002, "percent_of_the_largest_component": 0.2}, "equal_relaxation_times": {"1e-10_m3_C": 0.003, "percent_of_the_largest_component": 0.1}}}, "copper_calculated_likewise": {"Hall_coefficient_at_295_K_1e-10_m3_C": {"with_the_phonons'_scattering": {"r²SCAN": -0.399, "PBEsol": -0.389, "RPBE": -0.477}, "equal_mean_free_paths": {"r²SCAN": -0.357, "PBEsol": -0.358, "LAK": -0.35, "HSE06": -0.375}, "equal_relaxation_times": {"r²SCAN": -0.452, "PBEsol": -0.453, "LAK": -0.444, "HSE06": -0.472}}, "transverse_magnetoresistance_at_100_T_nm_percent": {"r²SCAN": 0.027, "PBEsol": 0.027, "LAK": 0.027, "HSE06": 0.028}}, "structure_in_r²SCAN": {"conventional_cell": {"lengths_A": [4.6488, 4.6488, 11.0059], "angles_deg": [90.0, 90.0, 90.0]}, "primitive_vectors_A": [[-2.3244, 2.3244, 5.5029], [2.3244, -2.3244, 5.5029], [2.3244, 2.3244, -5.5029]], "fractional_sites": [["Sr", 0.0, 0.0, 0.0], ["Pd", 0.75, 0.25, 0.5], ["Pd", 0.25, 0.75, 0.5], ["Sb", 0.3686, 0.3686, 0.0], ["Sb", 0.6314, 0.6314, 0.0]]}, "notes_on_the_results": {"doubts": ["In HSE06 the program warned of a possible lower state, with a gap or unpaired spins, though true metals can get that warning too. None was searched for.", "In r²SCAN its bands' parts of the mean Hall coefficient for equal paths nearly cancel, so unequal scattering could change even its sign."]}, "run_times": ["r²SCAN relaxation of the crystal, with a search for lower electronic states, in our DFT code (5 atoms): 182 s on 32 vCPUs (AMD EPYC).", "r²SCAN Fermi sheets at 295 K, with their orbits in a magnetic field, in our DFT code (5 atoms): 211 s on 16 vCPUs (AMD EPYC).", "r²SCAN Fermi sheets at 0 K, with their orbits in a magnetic field, in our DFT code, 2 runs (5 atoms): 99 to 179 s each on 16 vCPUs (Intel Xeon).", "PBEsol Fermi sheets at 295 K, with their orbits in a magnetic field, in our DFT code (5 atoms): 210 s on 16 vCPUs (Intel Xeon).", "LAK Fermi sheets at 295 K, with their orbits in a magnetic field, in our DFT code (5 atoms): 90 s on 16 vCPUs (Intel Xeon).", "HSE06 Fermi sheets at 295 K, with their orbits in a magnetic field, in our DFT code (5 atoms): 387 s on 16 vCPUs (Intel Xeon).", "r²SCAN with spin–orbit coupling Fermi sheets at 295 K, with their orbits in a magnetic field, in our DFT code (5 atoms): 154 s on 16 vCPUs (Intel Xeon)."]}